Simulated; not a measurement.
{"formula": "La2In2Si", "space_group": "Cmcm", "property": "Bader charges", "method": {"name": "r²SCAN, with Bader's analysis of the density", "program": "our DFT code", "known_error": "In our tests on over 100 crystals, our DFT code's and VASP's mean charges of an element differed by 0.01 e in the median, and by about 0.3 e at most, in perchlorates, where our DFT code's match a calculation with all the electrons."}, "notes": ["A Bader charge is not an oxidation state: in a salt it's usually smaller, and in an alloy it also counts how the atoms share the space.", "Our own script averages the atoms' charges, and gives any maximum of the density on a bond between two like atoms of a non-metal or metalloid to those atoms.", "Electrons between the atoms, as in an electride, count as an atom's unless the density has a maximum there.", "The remaining notes are on the crystal's structure and ground state.", "r²SCAN can give a metal moments that are too large, or that the real one lacks, and can choose the wrong order."], "values": {"mean_charges_e": {"La": 1.35, "In": -0.66, "Si": -1.38}, "mean_basin_volumes_Å3": {"La": 26.1, "In": 29.1, "Si": 31.3}}, "structure": {"cell": {"a": 4.234, "b": 28.236, "c": 4.742}, "sites": [["La", "4c", 0, 0.0783, 0.25], ["La", "4c", 0, 0.7067, 0.25], ["In", "4c", 0, 0.3763, 0.25], ["In", "4c", 0, 0.4751, 0.25], ["Si", "4c", 0, 0.8192, 0.25]], "relaxed_in": "r²SCAN", "starting_structure": "a calculated one from the Open Quantum Materials Database"}, "ground_state": {"method": "r²SCAN", "program": "our DFT code", "energy_above_hull_meV_per_atom": 50, "magnetic_order": "ferromagnetic", "kind_of_order_is_decided_in_this_method": false}, "run_times": {"this_property": ["Our DFT code, r²SCAN single point with Bader charges (10 atoms, 432 k-points, spin-polarised): 52 s on 16 vCPUs (AMD EPYC)."]}}